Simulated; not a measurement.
{"formula": "ScZr2In3", "space_group": "Cmmm", "property": "magnetic ground state among collinear orders", "method": {"name": "r²SCAN", "program": "dft", "known_error": "On metals with no moment on V to Ni or in an f shell in our tests, it told rightly whether a magnet has a net moment or is an antiferromagnet in 4 of 7, gave moments to 7 of 18 that have no magnetic order, and made weak magnets' moments several times too large. Its competing phases and elements may have used any of our builds. Put on one zero, their energies agreed within 0.13 meV per atom in nine of ten, but about one magnetic run in fifty ended in another state."}, "notes": ["The moments are spins alone, and a site's is that within a sphere whose radius is about 0.4 of its atom's shortest bond.", "A label such as Zr1 counts that element's sites, in the structure's order.", "The polarisation is averaged over about 0.1 eV.", "r²SCAN can give a metal moments that are too large, or that the real one lacks, and can choose the wrong order."], "caution": "Some of these results are doubtful; see the notes after them.", "values": {"magnetic_order": "ferromagnetic", "kind_of_order_is_decided_in_this_method": false, "net_moment_μB_per_formula_unit": 0.99, "magnetisation_T": 0.087, "site_moments_μB": {"Sc": 0.44, "Zr1": 0.67, "Zr2": -0.08}, "spin_polarisation_at_fermi_level_percent": 8, "list_of_orders": [{"order": "parallel spins", "energy_meV_per_magnetic_atom": 0}, {"order": "spins opposed in none of the Sc–Sc pairs at 3.18 Å and all at 8.83 Å", "energy_meV_per_magnetic_atom": 1.1}, {"order": "spins opposed in all of the Sc–Sc pairs at 3.18 Å and none at 8.83 Å (0.3 μB on Sc)", "energy_meV_per_magnetic_atom": 26}, {"order": "spins opposed in all of the Sc–Sc pairs at 3.18 Å and half at 8.83 Å (0.3 μB on Sc)", "energy_meV_per_magnetic_atom": 26}]}, "structure": {"cell": {"a": 4.464, "b": 13.385, "c": 8.861}, "sites": [["Sc", "4i", 0, 0.3345, 0], ["Zr", "2a", 0, 0, 0], ["Zr", "2d", 0, 0, 0.5], ["Zr", "4j", 0, 0.3326, 0.5], ["In", "4l", 0, 0.5, 0.2511], ["In", "8n", 0, 0.1669, 0.2497]], "relaxed_in": "r²SCAN", "starting_structure": "a calculated one from the Alexandria database"}, "ground_state": {"method": "r²SCAN", "program": "dft", "energy_above_hull_meV_per_atom": 4}, "notes_on_the_results": {"notes": ["By their coarse meshes of k-points, the list's energies can be several meV off.", "The magnetic order is undecided, since the lowest states are too close to rank with confidence. One of them has opposed spins and no net moment, and the values are for another.", "No state is clearly lower than this one, of those found from 14 collinear starts. The list's distances and energies, per magnetic atom, are from rougher runs with fewer k-points, on the structure relaxed from parallel spins. With the full k-points, and relaxed only where that promised a gain, the best other state lies 0.2 meV per magnetic atom lower. That is so slight that parallel spins are shown by convention. The list leaves out further states, from +26 up. The atoms that count as magnetic here are all of the Sc and 1/4 of the Zr."]}}